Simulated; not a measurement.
{"material": "PtSi on ZnO(10-10)", "family": "contacts to zinc oxide and gallium oxide", "design": {"semiconductor": "ZnO", "face": "(10-10)", "contact": "PtSi"}, "name": "PtSi on ZnO(10-10)", "semiconductor": "ZnO", "semiconductor_face": "(10-10)", "contact": "PtSi", "contact_structure": "MnP type", "contact_space_group": "Pnma", "spin": "none, so any magnetic order is left out", "terminating_element": null, "segregated_element": null, "method": "Periodic cells of alternating semiconductor and contact, each with two interfaces and its own orientation of the contact, which takes the strain. The learned potential PET-MAD chose each cell's endings and arrangement. Our DFT code then relaxed all but the semiconductor's middle in r²SCAN (PAW, 480 eV). A barrier joins r²SCAN's Fermi level to the bulk's HSE06 band edges through the electrostatic potential in that middle, with spin–orbit coupling in the valence edge. It and the interface energy are means of the cell's two interfaces. The interface energy is against the bulk semiconductor and the strained contact, whose strain energy is the learned potential's, at the chemical potentials given, which are in the middle of any range that is left free, and against the pure element for any added atoms. That with no reservoir has each cell at the potentials that favour it least, of those that the two crystals allow. A relaxation has settled once its forces are under 0.12 eV/Å and the next step promises under 0.03 eV, or once they are under 0.35 eV/Å and two steps have gained under 0.03 eV.", "check_against_measurements": {"summary": "This method failed its comparison with measurements on such contacts. Against published electron barriers of 28 contacts on ZnO and β-Ga₂O₃, it was 0.57 eV off (root mean square), and 0.28 eV too low on average. The difference between two contacts was 0.75 eV off, which is worse than the 0.25 eV of predicting none, as it makes barriers vary with the metal far more than measured ones do. Compounds and interface energies are unchecked. That comparison came before the search was made to favour stoichiometric faces, and a rerun of most of its cases was still worse than predicting none. The calculated gaps of ZnO and β-Ga₂O₃ are only 2.50 and 4.19 eV, against a measured 3.35 (as quoted in Allen's thesis, University of Canterbury, 2008) and 4.88 (as quoted by Mock et al., Physical Review B 96, 245205, 2017), so hole barriers are probably too low. So these values are this method's, and aren't known to be a real contact's.", "properties": {}}, "notes": ["every interface is clean and at 0 K; the search lets the outer 3 to 4 Å of each crystal mix, which for a reactive metal can take up most or all of the contact, as that may be only 11 Å thick", "the search is short and can miss the lowest arrangement, and the barriers have no image lowering or band bending", "the k-mesh is shifted to leave out the zone's centre, so states at a band's very edge aren't sampled; a negative barrier means that the Fermi level lies in the band, and its size is rough", "VASP supplied the band edges' small steps from the k-mesh to the true extrema, and the spin–orbit shift", "in choosing the cells, any more or less O than a stoichiometric face has was priced at whichever end of the semiconductor's range of chemical potentials favours it least"], "caution": "Some of these results are doubtful; see the notes after them.", "electron_barrier_eV": -0.07, "hole_barrier_eV": 2.57, "hse06_band_gap_eV": 2.5, "interface_energy_J_per_m2": 0.18, "interface_energy_with_no_reservoir_J_per_m2": 0.37, "values_are": "means over the cells", "cells_without_a_result": 0, "barrier_standard_error_eV": 0.2, "barrier_standard_error_is": "from the difference between a cell's two interfaces", "chemical_potentials_against_the_elements_eV": {"Zn": -1.64, "O": -1.64, "Pt": -0.69, "Si": -0.69}, "cells": [{"contact_face": "(010)", "contact_strains_percent": [4.8, -3.2], "area_angstrom2": 67.7, "formula": "O65Pt33Si32Zn64", "electron_barrier_eV": -0.02, "hole_barrier_eV": 2.52, "interface_energy_J_per_m2": 0.25, "rough_electron_barriers_at_the_semiconductors_upper_and_lower_faces_from_the_field_in_its_middle_eV": [-0.57, 0.54], "k_mesh": [4, 2, 1], "largest_force_eV_per_angstrom": 0.071, "relaxation_settled": true, "thickest_mixed_layer_angstrom": 0.4, "contact_atoms": 65, "contact_atoms_over_3.6_angstrom_from_the_semiconductors": 42, "structure_from_the_learned_potential": {"lattice_angstrom": [[3.239, 5.226, 0.0], [-9.716, 5.226, 0.0], [-2.802, 1.618, 38.156]], "species": ["Pt", "Pt", "Pt", "Si", "Si", "Pt", "Si", "Si", "Pt", "Pt", "Si", "Pt", "Si", "Pt", "O", "Si", "Si", "Pt", "O", "Zn", "Zn", "Zn", "O", "O", "Zn", "O", "O", "Zn", "Zn", "O", "O", "Zn", "Zn", "O", "O", "O", "Zn", "Zn", "Zn", "O", "O", "Zn", "Zn", "O", "Zn", "O", "Zn", "O", "Zn", "O", "Zn", "O", "Zn", "O", "Zn", "O", "Zn", "O", "Zn", "O", "Zn", "O", "Zn", "O", "Zn", "O", "Zn", "O", "Zn", "O", "Zn", "O", "Zn", "O", "Zn", "O", "Zn", "O", "Zn", "O", "Zn", "O", "Zn", "O", "Zn", "O", "Zn", "O", "Zn", "O", "Zn", "O", "Zn", "O", "Zn", "O", "Zn", "O", "Zn", "O", "Zn", "O", "Zn", "O", "Zn", "O", "Zn", "Zn", "Zn", "Zn", "O", "O", "O", "O", "Zn", "Zn", "O", "O", "Zn", "Zn", "O", "O", "O", "Zn", "Zn", "O", "Zn", "O", "O", "Zn", "Zn", "Zn", "Zn", "O", "O", "O", "Zn", "O", "O", "Zn", "Zn", "O", "O", "Zn", "Zn", "Si", "O", "Si", "Si", "Pt", "Pt", "Pt", "Pt", "Si", "Pt", "Si", "Si", "Pt", "Si", "Si", "Pt", "Pt", "Pt", "Pt", "Si", "Si", "Si", "Si", "Pt", "Pt", "Pt", "Pt", "Si", "Si", "Si", "Si", "Pt", "Pt", "Pt", "Pt", "Si", "Si", "Si", "Si", "Pt", "Pt", "Pt", "Pt", "Si", "Si", "Si", "Si", "Pt", "Pt"], "cartesian_positions_angstrom": [[-1.159, 6.326, -13.512], [-6.15, 8.737, -13.516], [-3.404, 8.034, -13.422], [-8.974, 5.881, -13.403], [-0.509, 4.008, -13.325], [1.536, 5.433, -13.227], [-4.321, 3.564, -13.181], [-5.163, 6.464, -13.055], [-7.292, 6.596, -11.96], [-2.422, 4.264, -11.87], [-2.717, 1.904, -11.808], [-0.244, 2.275, -11.773], [1.812, 3.634, -11.533], [-5.247, 4.786, -11.373], [-0.321, 6.763, -10.428], [-7.962, 5.256, -10.128], [-1.484, 5.566, -10.122], [2.606, 5.385, -10.065], [-4.713, 8.858, -9.899], [-3.739, 3.59, -9.627], [-2.925, 8.26, -9.441], [-6.536, 8.106, -9.336], [-2.625, 6.315, -9.214], [-0.607, 4.571, -9.19], [-0.281, 2.596, -9.193], [-7.058, 6.12, -9.054], [-3.245, 3.413, -7.701], [3.169, 5.255, -7.516], [-3.156, 5.414, -7.471], [-3.153, 8.562, -7.451], [-6.481, 8.463, -7.4], [-0.032, 4.991, -7.36], [-6.48, 5.288, -7.344], [0.004, 2.991, -7.302], [1.518, 5.825, -6.562], [-4.808, 5.928, -6.57], [-4.765, 2.669, -6.587], [-4.789, 7.93, -6.564], [-1.768, 2.582, -6.575], [-8.176, 5.772, -6.476], [-1.544, 5.912, -6.489], [-8.041, 7.737, -6.458], [-1.62, 5.226, -4.644], [-1.642, 3.237, -4.715], [1.62, 5.235, -4.663], [1.624, 3.258, -4.642], [-4.852, 5.252, -4.68], [-4.844, 3.27, -4.702], [-8.107, 5.193, -4.612], [-4.85, 8.449, -4.665], [-3.239, 2.62, -3.74], [0.0, 5.866, -3.74], [0.0, 2.62, -3.74], [0.0, 0.64, -3.74], [-3.239, 7.846, -3.74], [-3.239, 5.866, -3.74], [-6.478, 7.846, -3.74], [-6.478, 5.866, -3.74], [0.0, 5.233, -1.87], [0.0, 3.253, -1.87], [0.0, 0.008, -1.87], [-6.478, 8.479, -1.87], [-3.239, 5.233, -1.87], [-3.239, 3.253, -1.87], [-6.478, 5.233, -1.87], [-3.239, 8.479, -1.87], [-1.619, 2.62, -0.935], [1.619, 5.866, -0.935], [1.619, 2.62, -0.935], [-8.097, 5.866, -0.935], [-4.858, 2.62, -0.935], [-1.619, 5.866, -0.935], [-4.858, 7.846, -0.935], [-4.858, 5.866, -0.935], [1.619, 5.233, 0.935], [1.619, 3.253, 0.935], [-8.097, 5.233, 0.935], [-4.858, 8.479, 0.935], [-1.619, 5.233, 0.935], [-1.619, 3.253, 0.935], [-4.858, 5.233, 0.935], [-4.858, 3.253, 0.935], [0.0, 2.62, 1.87], [0.0, 0.64, 1.87], [-6.478, 7.846, 1.87], [-6.478, 5.866, 1.87], [-3.239, 2.62, 1.87], [0.0, 5.866, 1.87], [-3.239, 7.846, 1.87], [-3.239, 5.866, 1.87], [0.0, 0.008, 3.74], [-6.478, 8.479, 3.74], [-6.478, 5.233, 3.74], [-3.239, 8.479, 3.74], [0.0, 5.233, 3.74], [0.0, 3.253, 3.74], [-3.239, 5.233, 3.74], [-3.239, 3.253, 3.74], [1.616, 2.616, 4.643], [-8.095, 5.863, 4.679], [-4.86, 7.839, 4.644], [-4.852, 5.861, 4.697], [-1.615, 2.616, 4.64], [1.615, 5.861, 4.682], [-4.857, 2.6, 4.626], [-1.622, 5.848, 4.712], [-8.1, 5.217, 6.52], [1.596, 5.224, 6.528], [-4.821, 5.207, 6.542], [-1.63, 5.204, 6.569], [-4.856, 3.23, 6.509], [-1.606, 3.23, 6.524], [1.602, 3.243, 6.533], [-4.864, 8.457, 6.548], [-3.229, 2.567, 7.376], [-3.222, 7.78, 7.367], [-0.009, 0.622, 7.455], [-6.461, 5.848, 7.456], [-6.508, 7.822, 7.4], [-0.003, 2.607, 7.456], [-0.008, 5.814, 7.536], [-3.234, 5.817, 7.586], [-3.254, 3.188, 9.236], [-6.485, 5.165, 9.27], [3.2, 5.23, 9.297], [-3.232, 8.419, 9.287], [0.041, 5.208, 9.405], [0.001, 3.228, 9.359], [-6.529, 8.468, 9.332], [-3.232, 5.136, 9.469], [-4.881, 7.718, 9.885], [-1.617, 7.652, 10.094], [-1.652, 2.624, 10.178], [-8.089, 5.821, 10.16], [-4.915, 5.868, 10.316], [1.666, 5.839, 10.345], [1.603, 2.62, 10.277], [-1.578, 5.713, 10.469], [-4.673, 3.404, 11.725], [-8.41, 5.618, 12.038], [-5.46, 5.187, 12.066], [-2.03, 2.77, 12.117], [1.402, 2.441, 12.236], [1.817, 5.994, 12.326], [-1.152, 5.378, 12.399], [-3.454, 3.208, 12.805], [-3.226, 4.892, 13.04], [1.603, 3.071, 13.728], [-6.925, 5.041, 14.003], [-6.242, 9.795, 14.014], [0.631, 5.105, 14.307], [-4.098, 7.974, 14.456], [-1.287, 7.116, 14.431], [-3.268, 5.742, 14.481], [-8.052, 6.625, 15.521], [-0.838, 0.706, 15.747], [-6.097, 8.11, 15.739], [-5.336, 5.806, 15.895], [-5.64, 3.364, 15.968], [-1.162, 5.306, 15.965], [-3.237, 3.915, 16.126], [-0.459, 3.043, 16.083], [0.852, 5.184, 17.682], [-4.005, 7.875, 17.783], [1.514, 2.889, 17.528], [-3.356, 5.589, 17.783], [-2.053, 2.408, 17.708], [-6.946, 5.132, 17.625], [-1.251, 7.055, 17.726], [-6.096, 9.743, 17.526], [-8.079, 6.545, 19.356], [-3.259, 3.878, 19.523], [-0.782, 0.645, 19.424], [-5.66, 3.341, 19.497], [-1.12, 5.415, 19.495], [-5.999, 8.097, 19.395], [-0.502, 3.123, 19.508], [-5.317, 5.809, 19.49], [0.837, 5.178, 21.219], [-3.99, 7.866, 21.255], [1.507, 2.902, 21.24], [-3.38, 5.56, 21.291], [-2.087, 2.409, 21.243], [-6.911, 5.138, 21.275], [-1.249, 7.073, 21.297], [-6.082, 9.727, 21.199], [-8.039, 6.56, 23.086], [-3.225, 3.892, 23.068], [-0.759, 0.595, 23.039], [-5.623, 3.356, 23.002], [-1.106, 5.394, 23.061], [-5.992, 8.084, 23.028], [-0.519, 3.048, 22.933], [-5.288, 5.802, 23.074]]}, "structure_relaxed_in_r2scan": {"lattice_angstrom": [[3.239, 5.226, 0.0], [-9.716, 5.226, 0.0], [-2.812, 1.601, 38.118]], "species": ["Pt", "Pt", "Pt", "Si", "Si", "Pt", "Si", "Si", "Pt", "Pt", "Si", "Pt", "Si", "Pt", "O", "Si", "Si", "Pt", "O", "Zn", "Zn", "Zn", "O", "O", "Zn", "O", "O", "Zn", "Zn", "O", "O", "Zn", "Zn", "O", "O", "O", "Zn", "Zn", "Zn", "O", "O", "Zn", "Zn", "O", "Zn", "O", "Zn", "O", "Zn", "O", "Zn", "O", "Zn", "O", "Zn", "O", "Zn", "O", "Zn", "O", "Zn", "O", "Zn", "O", "Zn", "O", "Zn", "O", "Zn", "O", "Zn", "O", "Zn", "O", "Zn", "O", "Zn", "O", "Zn", "O", "Zn", "O", "Zn", "O", "Zn", "O", "Zn", "O", "Zn", "O", "Zn", "O", "Zn", "O", "Zn", "O", "Zn", "O", "Zn", "O", "Zn", "O", "Zn", "O", "Zn", "O", "Zn", "Zn", "Zn", "Zn", "O", "O", "O", "O", "Zn", "Zn", "O", "O", "Zn", "Zn", "O", "O", "O", "Zn", "Zn", "O", "Zn", "O", "O", "Zn", "Zn", "Zn", "Zn", "O", "O", "O", "Zn", "O", "O", "Zn", "Zn", "O", "O", "Zn", "Zn", "Si", "O", "Si", "Si", "Pt", "Pt", "Pt", "Pt", "Si", "Pt", "Si", "Si", "Pt", "Si", "Si", "Pt", "Pt", "Pt", "Pt", "Si", "Si", "Si", "Si", "Pt", "Pt", "Pt", "Pt", "Si", "Si", "Si", "Si", "Pt", "Pt", "Pt", "Pt", "Si", "Si", "Si", "Si", "Pt", "Pt", "Pt", "Pt", "Si", "Si", "Si", "Si", "Pt", "Pt"], "cartesian_positions_angstrom": [[-1.16, 6.318, -13.504], [-6.13, 8.741, -13.51], [-3.384, 8.07, -13.402], [-8.988, 5.91, -13.403], [-0.484, 3.998, -13.306], [1.545, 5.447, -13.23], [-4.295, 3.558, -13.18], [-5.121, 6.486, -12.989], [-7.282, 6.572, -11.985], [-2.408, 4.256, -11.877], [-2.686, 1.916, -11.795], [-0.217, 2.284, -11.744], [1.826, 3.629, -11.542], [-5.173, 4.788, -11.348], [-0.304, 6.758, -10.428], [-7.962, 5.26, -10.153], [-1.499, 5.58, -10.15], [2.6, 5.386, -10.067], [-4.728, 8.874, -9.843], [-3.751, 3.585, -9.605], [-2.928, 8.296, -9.45], [-6.578, 8.136, -9.314], [-2.636, 6.338, -9.239], [-0.666, 4.569, -9.188], [-0.315, 2.602, -9.181], [-7.127, 6.172, -9.045], [-3.227, 3.417, -7.683], [3.162, 5.264, -7.534], [-3.151, 5.431, -7.503], [-3.155, 8.577, -7.432], [-6.492, 8.482, -7.37], [-0.027, 5.023, -7.392], [-6.494, 5.305, -7.381], [0.008, 3.019, -7.296], [1.517, 5.839, -6.559], [-4.812, 5.936, -6.585], [-4.764, 2.687, -6.592], [-4.793, 7.94, -6.576], [-1.755, 2.593, -6.569], [-8.186, 5.776, -6.471], [-1.545, 5.93, -6.493], [-8.046, 7.737, -6.453], [-1.619, 5.234, -4.666], [-1.64, 3.246, -4.695], [1.621, 5.236, -4.68], [1.622, 3.263, -4.623], [-4.852, 5.258, -4.707], [-4.843, 3.276, -4.686], [-8.106, 5.187, -4.626], [-4.852, 8.446, -4.652], [-3.239, 2.62, -3.74], [0.0, 5.866, -3.74], [0.0, 2.62, -3.74], [0.0, 0.64, -3.74], [-3.239, 7.846, -3.74], [-3.239, 5.866, -3.74], [-6.478, 7.846, -3.74], [-6.478, 5.866, -3.74], [0.0, 5.233, -1.87], [0.0, 3.253, -1.87], [0.0, 0.008, -1.87], [-6.478, 8.479, -1.87], [-3.239, 5.233, -1.87], [-3.239, 3.253, -1.87], [-6.478, 5.233, -1.87], [-3.239, 8.479, -1.87], [-1.619, 2.62, -0.935], [1.619, 5.866, -0.935], [1.619, 2.62, -0.935], [-8.097, 5.866, -0.935], [-4.858, 2.62, -0.935], [-1.619, 5.866, -0.935], [-4.858, 7.846, -0.935], [-4.858, 5.866, -0.935], [1.619, 5.233, 0.935], [1.619, 3.253, 0.935], [-8.097, 5.233, 0.935], [-4.858, 8.479, 0.935], [-1.619, 5.233, 0.935], [-1.619, 3.253, 0.935], [-4.858, 5.233, 0.935], [-4.858, 3.253, 0.935], [0.0, 2.62, 1.87], [0.0, 0.64, 1.87], [-6.478, 7.846, 1.87], [-6.478, 5.866, 1.87], [-3.239, 2.62, 1.87], [0.0, 5.866, 1.87], [-3.239, 7.846, 1.87], [-3.239, 5.866, 1.87], [0.0, 0.008, 3.74], [-6.478, 8.479, 3.74], [-6.478, 5.233, 3.74], [-3.239, 8.479, 3.74], [0.0, 5.233, 3.74], [0.0, 3.253, 3.74], [-3.239, 5.233, 3.74], [-3.239, 3.253, 3.74], [1.617, 2.617, 4.657], [-8.095, 5.864, 4.673], [-4.86, 7.844, 4.662], [-4.85, 5.864, 4.692], [-1.615, 2.618, 4.649], [1.614, 5.864, 4.672], [-4.859, 2.605, 4.643], [-1.624, 5.852, 4.707], [-8.097, 5.229, 6.53], [1.59, 5.227, 6.528], [-4.816, 5.216, 6.55], [-1.644, 5.218, 6.58], [-4.876, 3.238, 6.519], [-1.614, 3.244, 6.52], [1.608, 3.247, 6.538], [-4.864, 8.47, 6.554], [-3.238, 2.584, 7.39], [-3.237, 7.802, 7.431], [-0.017, 0.639, 7.428], [-6.455, 5.861, 7.444], [-6.501, 7.837, 7.443], [-0.008, 2.618, 7.467], [-0.014, 5.832, 7.516], [-3.241, 5.834, 7.599], [-3.273, 3.214, 9.23], [-6.462, 5.205, 9.28], [3.191, 5.261, 9.292], [-3.247, 8.449, 9.336], [0.024, 5.232, 9.404], [-0.011, 3.255, 9.35], [-6.519, 8.499, 9.348], [-3.268, 5.156, 9.514], [-4.892, 7.813, 10.069], [-1.621, 7.661, 10.144], [-1.666, 2.654, 10.187], [-8.092, 5.878, 10.091], [-4.926, 5.926, 10.356], [1.647, 5.878, 10.307], [1.6, 2.668, 10.294], [-1.59, 5.723, 10.472], [-4.608, 3.475, 11.715], [-8.417, 5.605, 11.976], [-5.501, 5.196, 12.094], [-2.001, 2.78, 12.125], [1.388, 2.42, 12.22], [1.856, 5.991, 12.322], [-1.083, 5.312, 12.399], [-3.42, 3.239, 12.826], [-3.132, 4.915, 13.071], [1.586, 3.026, 13.721], [-6.977, 5.003, 13.956], [-6.262, 9.736, 13.917], [0.66, 5.079, 14.299], [-4.098, 7.951, 14.452], [-1.22, 7.119, 14.428], [-3.204, 5.759, 14.514], [-8.051, 6.584, 15.499], [-0.799, 0.666, 15.733], [-6.113, 8.107, 15.71], [-5.326, 5.801, 15.884], [-5.62, 3.376, 15.927], [-1.123, 5.3, 15.948], [-3.22, 3.919, 16.136], [-0.465, 3.009, 16.025], [0.877, 5.152, 17.714], [-3.992, 7.873, 17.742], [1.466, 2.849, 17.519], [-3.362, 5.588, 17.777], [-2.036, 2.378, 17.673], [-6.953, 5.136, 17.6], [-1.237, 7.044, 17.705], [-6.09, 9.718, 17.519], [-8.076, 6.538, 19.377], [-3.274, 3.888, 19.503], [-0.775, 0.622, 19.444], [-5.673, 3.326, 19.468], [-1.082, 5.401, 19.449], [-5.978, 8.109, 19.382], [-0.5, 3.118, 19.459], [-5.337, 5.811, 19.451], [0.858, 5.159, 21.24], [-3.973, 7.848, 21.236], [1.514, 2.89, 21.244], [-3.399, 5.542, 21.272], [-2.072, 2.406, 21.205], [-6.914, 5.136, 21.269], [-1.232, 7.051, 21.226], [-6.062, 9.711, 21.21], [-8.058, 6.559, 23.086], [-3.253, 3.881, 23.021], [-0.747, 0.627, 23.04], [-5.626, 3.323, 22.984], [-1.107, 5.398, 23.026], [-5.993, 8.07, 23.047], [-0.532, 3.062, 22.89], [-5.316, 5.786, 23.039]]}}, {"contact_face": "(100)", "contact_strains_percent": [5.8, -0.7], "area_angstrom2": 67.7, "formula": "O64Pt25Si26Zn63", "electron_barrier_eV": -0.15, "hole_barrier_eV": 2.65, "interface_energy_J_per_m2": 0.46, "rough_electron_barriers_at_the_semiconductors_upper_and_lower_faces_from_the_field_in_its_middle_eV": [-0.35, 0.05], "k_mesh": [4, 2, 1], "largest_force_eV_per_angstrom": 0.109, "relaxation_settled": true, "thickest_mixed_layer_angstrom": 1.8, "contact_atoms": 51, "contact_atoms_over_3.6_angstrom_from_the_semiconductors": 27, "structure_from_the_learned_potential": {"lattice_angstrom": [[3.239, 5.226, 0.0], [-9.716, 5.226, 0.0], [-3.032, 3.282, 34.246]], "species": ["Si", "Si", "Si", "Si", "Si", "Si", "Pt", "Pt", "Pt", "Pt", "Pt", "Pt", "Pt", "Zn", "Si", "Zn", "Zn", "Si", "O", "Si", "O", "O", "O", "O", "Zn", "O", "O", "Zn", "O", "Zn", "Zn", "Zn", "O", "Zn", "Zn", "O", "O", "Zn", "O", "O", "O", "O", "O", "Zn", "Zn", "Zn", "Zn", "Zn", "O", "Zn", "O", "Zn", "O", "Zn", "O", "Zn", "O", "Zn", "O", "Zn", "O", "Zn", "O", "Zn", "O", "Zn", "O", "Zn", "O", "Zn", "O", "Zn", "O", "Zn", "O", "Zn", "O", "Zn", "O", "Zn", "O", "Zn", "O", "Zn", "O", "Zn", "O", "Zn", "O", "Zn", "O", "Zn", "O", "Zn", "O", "Zn", "O", "Zn", "O", "Zn", "O", "Zn", "O", "Zn", "O", "Zn", "O", "Zn", "O", "Zn", "O", "Zn", "Zn", "Zn", "Zn", "O", "O", "O", "O", "Zn", "Zn", "O", "O", "O", "O", "Zn", "Zn", "Zn", "O", "Zn", "O", "Zn", "Zn", "O", "O", "Zn", "O", "O", "Zn", "Zn", "O", "O", "Zn", "Si", "Si", "Si", "Si", "Si", "Pt", "Pt", "Pt", "Pt", "Pt", "Pt", "Si", "Si", "Si", "Si", "Si", "Si", "Pt", "Pt", "Pt", "Pt", "Pt", "Pt", "Si", "Si", "Si", "Si", "Si", "Si", "Pt", "Pt", "Pt", "Pt", "Pt", "Pt"], "cartesian_positions_angstrom": [[-4.129, 3.249, -14.56], [-0.812, 1.437, -14.538], [-7.241, 5.049, -14.618], [-4.027, 6.907, -13.826], [-7.314, 8.613, -13.704], [-1.095, 5.007, -13.519], [0.122, 2.945, -13.024], [-3.502, 4.818, -12.912], [-6.25, 6.609, -12.907], [-6.182, 3.638, -12.942], [1.098, 5.658, -12.584], [-9.153, 5.194, -12.651], [-1.411, 6.731, -11.952], [-2.241, 2.832, -11.913], [-5.014, 8.369, -11.866], [-7.546, 5.713, -10.888], [-4.901, 5.027, -10.735], [2.311, 5.102, -10.679], [-4.826, 8.298, -10.223], [-1.649, 5.361, -10.092], [-1.626, 3.678, -10.074], [-4.828, 3.181, -10.105], [1.85, 3.668, -10.021], [-0.304, 0.818, -9.47], [0.1, 2.836, -9.472], [-3.09, 5.762, -9.349], [-6.372, 5.816, -9.401], [-3.191, 7.796, -9.276], [-0.36, 5.838, -9.179], [-3.24, 2.595, -9.221], [-6.414, 7.761, -9.202], [3.208, 5.263, -7.553], [0.031, 3.193, -7.528], [-6.489, 5.167, -7.524], [-3.258, 5.184, -7.394], [-3.248, 8.421, -7.439], [-6.452, 8.51, -7.436], [-0.024, 5.16, -7.349], [-3.211, 3.216, -7.394], [-8.111, 5.849, -6.623], [-4.894, 5.842, -6.568], [1.62, 5.832, -6.557], [-1.65, 5.834, -6.488], [-8.081, 7.831, -6.534], [-1.568, 2.584, -6.522], [-1.618, 7.808, -6.495], [-4.863, 7.825, -6.486], [-1.623, 5.21, -4.617], [-1.611, 3.234, -4.679], [1.624, 5.227, -4.652], [1.618, 3.243, -4.689], [-4.863, 5.233, -4.66], [-4.857, 3.259, -4.663], [-8.099, 5.253, -4.695], [-4.858, 8.495, -4.661], [-3.239, 2.62, -3.74], [0.0, 5.866, -3.74], [0.0, 2.62, -3.74], [0.0, 0.64, -3.74], [-3.239, 7.846, -3.74], [-3.239, 5.866, -3.74], [-6.478, 7.846, -3.74], [-6.478, 5.866, -3.74], [0.0, 5.233, -1.87], [0.0, 3.253, -1.87], [0.0, 0.008, -1.87], [-6.478, 8.479, -1.87], [-3.239, 5.233, -1.87], [-3.239, 3.253, -1.87], [-6.478, 5.233, -1.87], [-3.239, 8.479, -1.87], [-1.619, 2.62, -0.935], [1.619, 5.866, -0.935], [1.619, 2.62, -0.935], [-8.097, 5.866, -0.935], [-4.858, 2.62, -0.935], [-1.619, 5.866, -0.935], [-4.858, 7.846, -0.935], [-4.858, 5.866, -0.935], [1.619, 5.233, 0.935], [1.619, 3.253, 0.935], [-8.097, 5.233, 0.935], [-4.858, 8.479, 0.935], [-1.619, 5.233, 0.935], [-1.619, 3.253, 0.935], [-4.858, 5.233, 0.935], [-4.858, 3.253, 0.935], [0.0, 2.62, 1.87], [0.0, 0.64, 1.87], [-6.478, 7.846, 1.87], [-6.478, 5.866, 1.87], [-3.239, 2.62, 1.87], [0.0, 5.866, 1.87], [-3.239, 7.846, 1.87], [-3.239, 5.866, 1.87], [0.0, 0.008, 3.74], [-6.478, 8.479, 3.74], [-6.478, 5.233, 3.74], [-3.239, 8.479, 3.74], [0.0, 5.233, 3.74], [0.0, 3.253, 3.74], [-3.239, 5.233, 3.74], [-3.239, 3.253, 3.74], [1.617, 2.607, 4.62], [-8.091, 5.858, 4.676], [-4.847, 7.841, 4.648], [-4.855, 5.861, 4.689], [-1.63, 2.63, 4.659], [1.618, 5.874, 4.675], [-4.86, 2.619, 4.668], [-1.62, 5.858, 4.706], [-8.051, 5.181, 6.497], [-4.808, 5.202, 6.513], [1.596, 5.215, 6.5], [-1.632, 5.214, 6.544], [1.599, 3.236, 6.51], [-4.875, 3.229, 6.569], [-4.797, 8.436, 6.557], [-1.705, 3.235, 6.567], [-6.471, 7.798, 7.326], [-0.042, 2.586, 7.356], [0.023, 0.612, 7.392], [-6.438, 5.823, 7.475], [-0.002, 5.83, 7.52], [-3.23, 5.842, 7.559], [-3.302, 2.595, 7.55], [-3.207, 7.832, 7.568], [-6.44, 10.407, 9.178], [-6.516, 8.448, 9.183], [-6.281, 5.143, 9.258], [-0.091, 3.128, 9.256], [0.042, 5.116, 9.3], [-3.283, 5.162, 9.351], [-3.508, 3.19, 9.447], [-3.183, 8.431, 9.488], [1.58, 2.664, 10.155], [1.709, 5.825, 10.201], [-7.98, 5.637, 10.239], [-4.946, 8.102, 10.284], [-1.774, 2.924, 10.302], [-4.798, 6.005, 10.377], [-1.584, 5.19, 10.447], [-4.96, 2.844, 10.935], [-7.924, 5.053, 11.818], [-1.487, 0.973, 11.831], [-4.78, 6.259, 12.08], [-1.622, 4.937, 12.127], [1.652, 2.993, 12.414], [-5.631, 8.365, 12.847], [-2.711, 2.845, 12.853], [-2.671, 6.813, 13.041], [-5.989, 4.522, 13.106], [0.464, 4.966, 13.259], [0.376, 0.959, 13.27], [-6.931, 6.548, 14.135], [-3.711, 4.77, 14.093], [-0.582, 2.986, 14.224], [-3.713, 8.301, 14.956], [2.716, 4.772, 15.026], [-0.593, 6.585, 14.838], [-2.853, 6.212, 15.834], [-5.998, 7.988, 15.844], [0.392, 4.506, 15.937], [-5.655, 5.006, 15.993], [0.886, 1.494, 15.92], [-2.467, 3.234, 15.835], [-4.751, 2.963, 16.874], [-7.934, 4.676, 16.968], [-1.528, 1.235, 16.859], [-4.728, 6.359, 17.799], [1.766, 2.945, 17.67], [-1.544, 4.686, 17.632], [-2.351, 6.736, 18.534], [-5.644, 8.422, 18.646], [0.788, 4.984, 18.582], [-6.186, 4.444, 18.925], [0.327, 1.003, 18.556], [-2.824, 2.756, 18.706]]}, "structure_relaxed_in_r2scan": {"lattice_angstrom": [[3.239, 5.226, 0.0], [-9.716, 5.226, 0.0], [-3.029, 3.257, 34.24]], "species": ["Si", "Si", "Si", "Si", "Si", "Si", "Pt", "Pt", "Pt", "Pt", "Pt", "Pt", "Pt", "Zn", "Si", "Zn", "Zn", "Si", "O", "Si", "O", "O", "O", "O", "Zn", "O", "O", "Zn", "O", "Zn", "Zn", "Zn", "O", "Zn", "Zn", "O", "O", "Zn", "O", "O", "O", "O", "O", "Zn", "Zn", "Zn", "Zn", "Zn", "O", "Zn", "O", "Zn", "O", "Zn", "O", "Zn", "O", "Zn", "O", "Zn", "O", "Zn", "O", "Zn", "O", "Zn", "O", "Zn", "O", "Zn", "O", "Zn", "O", "Zn", "O", "Zn", "O", "Zn", "O", "Zn", "O", "Zn", "O", "Zn", "O", "Zn", "O", "Zn", "O", "Zn", "O", "Zn", "O", "Zn", "O", "Zn", "O", "Zn", "O", "Zn", "O", "Zn", "O", "Zn", "O", "Zn", "O", "Zn", "O", "Zn", "O", "Zn", "Zn", "Zn", "Zn", "O", "O", "O", "O", "Zn", "Zn", "O", "O", "O", "O", "Zn", "Zn", "Zn", "O", "Zn", "O", "Zn", "Zn", "O", "O", "Zn", "O", "O", "Zn", "Zn", "O", "O", "Zn", "Si", "Si", "Si", "Si", "Si", "Pt", "Pt", "Pt", "Pt", "Pt", "Pt", "Si", "Si", "Si", "Si", "Si", "Si", "Pt", "Pt", "Pt", "Pt", "Pt", "Pt", "Si", "Si", "Si", "Si", "Si", "Si", "Pt", "Pt", "Pt", "Pt", "Pt", "Pt"], "cartesian_positions_angstrom": [[-4.137, 3.22, -14.486], [-0.852, 1.422, -14.491], [-7.281, 5.047, -14.6], [-4.026, 6.923, -13.846], [-7.329, 8.565, -13.777], [-1.077, 5.023, -13.545], [0.114, 2.984, -13.06], [-3.446, 4.846, -12.942], [-6.237, 6.608, -12.931], [-6.199, 3.638, -12.935], [1.084, 5.696, -12.535], [-9.187, 5.143, -12.656], [-1.431, 6.751, -11.957], [-2.223, 2.878, -11.928], [-5.022, 8.34, -11.84], [-7.573, 5.793, -10.94], [-4.983, 5.008, -10.847], [2.344, 5.102, -10.69], [-4.825, 8.296, -10.195], [-1.634, 5.393, -10.096], [-1.611, 3.704, -10.047], [-4.801, 3.267, -10.044], [1.859, 3.689, -9.974], [-0.294, 0.84, -9.46], [0.108, 2.851, -9.489], [-3.06, 5.795, -9.33], [-6.441, 5.834, -9.402], [-3.169, 7.813, -9.306], [-0.355, 5.88, -9.164], [-3.216, 2.625, -9.231], [-6.413, 7.764, -9.196], [3.209, 5.272, -7.585], [0.034, 3.198, -7.518], [-6.494, 5.159, -7.555], [-3.257, 5.195, -7.429], [-3.247, 8.42, -7.43], [-6.444, 8.52, -7.416], [-0.021, 5.169, -7.372], [-3.205, 3.227, -7.374], [-8.114, 5.851, -6.616], [-4.898, 5.84, -6.57], [1.623, 5.835, -6.55], [-1.65, 5.837, -6.479], [-8.075, 7.834, -6.545], [-1.563, 2.587, -6.529], [-1.614, 7.81, -6.509], [-4.856, 7.822, -6.493], [-1.624, 5.209, -4.631], [-1.61, 3.233, -4.666], [1.626, 5.226, -4.668], [1.618, 3.242, -4.679], [-4.863, 5.232, -4.681], [-4.858, 3.257, -4.654], [-8.099, 5.25, -4.714], [-4.858, 8.493, -4.65], [-3.239, 2.62, -3.74], [0.0, 5.866, -3.74], [0.0, 2.62, -3.74], [0.0, 0.64, -3.74], [-3.239, 7.846, -3.74], [-3.239, 5.866, -3.74], [-6.478, 7.846, -3.74], [-6.478, 5.866, -3.74], [0.0, 5.233, -1.87], [0.0, 3.253, -1.87], [0.0, 0.008, -1.87], [-6.478, 8.479, -1.87], [-3.239, 5.233, -1.87], [-3.239, 3.253, -1.87], [-6.478, 5.233, -1.87], [-3.239, 8.479, -1.87], [-1.619, 2.62, -0.935], [1.619, 5.866, -0.935], [1.619, 2.62, -0.935], [-8.097, 5.866, -0.935], [-4.858, 2.62, -0.935], [-1.619, 5.866, -0.935], [-4.858, 7.846, -0.935], [-4.858, 5.866, -0.935], [1.619, 5.233, 0.935], [1.619, 3.253, 0.935], [-8.097, 5.233, 0.935], [-4.858, 8.479, 0.935], [-1.619, 5.233, 0.935], [-1.619, 3.253, 0.935], [-4.858, 5.233, 0.935], [-4.858, 3.253, 0.935], [0.0, 2.62, 1.87], [0.0, 0.64, 1.87], [-6.478, 7.846, 1.87], [-6.478, 5.866, 1.87], [-3.239, 2.62, 1.87], [0.0, 5.866, 1.87], [-3.239, 7.846, 1.87], [-3.239, 5.866, 1.87], [0.0, 0.008, 3.74], [-6.478, 8.479, 3.74], [-6.478, 5.233, 3.74], [-3.239, 8.479, 3.74], [0.0, 5.233, 3.74], [0.0, 3.253, 3.74], [-3.239, 5.233, 3.74], [-3.239, 3.253, 3.74], [1.617, 2.605, 4.634], [-8.091, 5.855, 4.673], [-4.846, 7.84, 4.662], [-4.854, 5.86, 4.683], [-1.631, 2.629, 4.673], [1.618, 5.872, 4.672], [-4.86, 2.615, 4.678], [-1.619, 5.854, 4.704], [-8.049, 5.181, 6.512], [-4.805, 5.202, 6.523], [1.6, 5.212, 6.512], [-1.626, 5.212, 6.561], [1.595, 3.234, 6.507], [-4.883, 3.229, 6.558], [-4.799, 8.437, 6.551], [-1.708, 3.232, 6.564], [-6.47, 7.798, 7.345], [-0.045, 2.582, 7.376], [0.024, 0.607, 7.401], [-6.434, 5.824, 7.479], [0.006, 5.826, 7.533], [-3.227, 5.847, 7.558], [-3.312, 2.593, 7.561], [-3.209, 7.837, 7.592], [-6.444, 10.428, 9.214], [-6.528, 8.467, 9.177], [-6.274, 5.162, 9.29], [-0.104, 3.123, 9.258], [0.07, 5.108, 9.335], [-3.285, 5.185, 9.374], [-3.538, 3.213, 9.424], [-3.212, 8.453, 9.481], [1.574, 2.662, 10.165], [1.715, 5.865, 10.226], [-7.977, 5.645, 10.235], [-4.974, 8.127, 10.312], [-1.814, 2.898, 10.297], [-4.796, 6.054, 10.359], [-1.58, 5.167, 10.415], [-4.984, 2.892, 10.976], [-7.885, 5.038, 11.818], [-1.485, 0.972, 11.889], [-4.755, 6.291, 12.079], [-1.652, 4.955, 12.095], [1.621, 3.024, 12.422], [-5.702, 8.398, 12.847], [-2.704, 2.884, 12.802], [-2.652, 6.82, 13.036], [-5.932, 4.532, 13.078], [0.388, 4.961, 13.26], [0.425, 0.968, 13.252], [-6.924, 6.502, 14.195], [-3.704, 4.751, 14.116], [-0.594, 2.952, 14.244], [-3.671, 8.292, 14.919], [2.771, 4.726, 14.982], [-0.583, 6.558, 14.883], [-2.836, 6.196, 15.804], [-5.925, 7.965, 15.827], [0.485, 4.474, 15.934], [-5.688, 5.018, 16.01], [0.861, 1.475, 15.927], [-2.451, 3.204, 15.823], [-4.74, 3.007, 16.902], [-7.936, 4.681, 16.968], [-1.535, 1.242, 16.892], [-4.706, 6.384, 17.776], [1.735, 2.959, 17.645], [-1.562, 4.702, 17.572], [-2.333, 6.73, 18.497], [-5.71, 8.43, 18.602], [0.734, 4.984, 18.581], [-6.194, 4.435, 18.935], [0.351, 1.023, 18.558], [-2.838, 2.782, 18.714]]}}, {"contact_face": "(011)", "contact_strains_percent": [-6.9, -6.9], "area_angstrom2": 33.8, "formula": "O36Pt16Si16Zn36", "electron_barrier_eV": -0.05, "hole_barrier_eV": 2.55, "interface_energy_J_per_m2": -0.16, "k_mesh": [6, 4, 1], "largest_force_eV_per_angstrom": 0.106, "relaxation_settled": true, "thickest_mixed_layer_angstrom": 0.0, "contact_atoms": 32, "contact_atoms_over_3.6_angstrom_from_the_semiconductors": 18, "structure_from_the_learned_potential": {"lattice_angstrom": [[0.0, 5.226, 0.0], [-6.478, 0.0, 0.0], [-1.532, 0.022, 39.578]], "species": ["Si", "Si", "Pt", "Pt", "Pt", "Pt", "Si", "Si", "Zn", "Zn", "O", "O", "O", "O", "Zn", "Zn", "Zn", "Zn", "O", "O", "O", "O", "Zn", "Zn", "O", "O", "Zn", "Zn", "Zn", "O", "Zn", "O", "Zn", "O", "Zn", "O", "Zn", "O", "Zn", "O", "Zn", "O", "Zn", "O", "Zn", "O", "Zn", "O", "Zn", "O", "Zn", "O", "Zn", "O", "Zn", "O", "Zn", "O", "Zn", "O", "Zn", "Zn", "O", "O", "Zn", "Zn", "O", "O", "O", "O", "Zn", "Zn", "Zn", "Zn", "O", "O", "O", "O", "Zn", "Zn", "Si", "Si", "Pt", "Pt", "Pt", "Pt", "Si", "Si", "Si", "Si", "Pt", "Pt", "Pt", "Pt", "Si", "Si", "Si", "Si", "Pt", "Pt", "Pt", "Pt", "Si", "Si"], "cartesian_positions_angstrom": [[-4.925, 2.631, -15.845], [-1.588, 2.38, -15.73], [-3.392, 0.891, -15.072], [-6.376, 0.864, -15.001], [-3.199, 3.522, -14.138], [-0.038, 3.492, -14.058], [-1.638, 0.017, -13.518], [-4.861, 5.084, -13.337], [-1.656, 2.722, -12.197], [-4.827, 2.666, -12.212], [-1.653, 0.734, -12.059], [-4.826, 0.7, -11.953], [-1.628, 3.232, -10.308], [-4.857, 3.209, -10.307], [-1.625, 5.206, -10.23], [-4.857, 5.174, -10.142], [-6.484, 2.585, -9.357], [-3.24, 2.584, -9.342], [-0.016, 0.61, -9.314], [-3.227, 0.611, -9.301], [-6.479, 3.228, -7.502], [-3.24, 3.229, -7.492], [-0.008, 5.21, -7.43], [-3.235, 5.21, -7.42], [-4.862, 0.627, -6.534], [-1.619, 0.631, -6.524], [-4.862, 2.607, -6.541], [-1.618, 2.609, -6.54], [-4.859, 0.002, -4.654], [-4.858, 3.245, -4.684], [-1.619, 0.001, -4.649], [-1.619, 3.246, -4.683], [0.0, 2.62, -3.74], [0.0, 0.64, -3.74], [-3.239, 2.62, -3.74], [-3.239, 0.64, -3.74], [-3.239, 0.008, -1.87], [-3.239, 3.253, -1.87], [0.0, 0.008, -1.87], [0.0, 3.253, -1.87], [-4.858, 2.62, -0.935], [-4.858, 0.64, -0.935], [-1.619, 2.62, -0.935], [-1.619, 0.64, -0.935], [-1.619, 0.008, 0.935], [-1.619, 3.253, 0.935], [-4.858, 0.008, 0.935], [-4.858, 3.253, 0.935], [-3.239, 2.62, 1.87], [-3.239, 0.64, 1.87], [0.0, 2.62, 1.87], [0.0, 0.64, 1.87], [0.0, 0.008, 3.74], [0.0, 3.253, 3.74], [-3.239, 0.008, 3.74], [-3.239, 3.253, 3.74], [-1.62, 2.616, 4.65], [-1.62, 0.635, 4.681], [-4.858, 2.617, 4.656], [-4.858, 0.635, 4.683], [-1.622, 5.228, 6.539], [-4.856, 5.226, 6.542], [-1.621, 3.249, 6.524], [-4.856, 3.246, 6.534], [-0.005, 2.606, 7.422], [-3.233, 2.606, 7.431], [-0.001, 0.625, 7.49], [-3.238, 0.624, 7.5], [-0.014, 3.236, 9.301], [-3.226, 3.235, 9.312], [-0.004, 5.209, 9.342], [-3.234, 5.211, 9.356], [-4.862, 2.579, 10.148], [-1.617, 2.603, 10.226], [-4.863, 0.613, 10.302], [-1.614, 0.629, 10.311], [-4.895, 3.334, 11.96], [-1.593, 3.358, 12.054], [-4.873, 0.08, 12.205], [-1.57, 0.123, 12.203], [-4.851, 2.508, 13.352], [-1.6, 2.629, 13.506], [-3.216, 0.889, 14.06], [-6.505, 0.921, 14.138], [-3.315, 3.489, 15.011], [-6.354, 3.514, 15.078], [-1.654, 5.042, 15.736], [-4.793, 5.245, 15.849], [-2.961, 2.528, 17.068], [-6.365, 1.787, 16.694], [-1.658, 0.788, 17.916], [-5.048, 3.505, 17.752], [-4.531, 0.884, 18.232], [-1.26, 3.399, 18.579], [-3.254, 4.36, 19.266], [0.105, 5.169, 19.475], [-4.864, 2.553, 20.108], [-1.514, 1.744, 20.325], [-3.502, 0.783, 21.025], [-0.228, 3.494, 21.358], [-6.196, 0.891, 21.82], [-3.104, 3.396, 21.674], [-4.87, 4.409, 22.889], [-1.793, 5.13, 22.528]]}, "structure_relaxed_in_r2scan": {"lattice_angstrom": [[0.0, 5.226, 0.0], [-6.478, 0.0, 0.0], [-1.488, -0.014, 39.597]], "species": ["Si", "Si", "Pt", "Pt", "Pt", "Pt", "Si", "Si", "Zn", "Zn", "O", "O", "O", "O", "Zn", "Zn", "Zn", "Zn", "O", "O", "O", "O", "Zn", "Zn", "O", "O", "Zn", "Zn", "Zn", "O", "Zn", "O", "Zn", "O", "Zn", "O", "Zn", "O", "Zn", "O", "Zn", "O", "Zn", "O", "Zn", "O", "Zn", "O", "Zn", "O", "Zn", "O", "Zn", "O", "Zn", "O", "Zn", "O", "Zn", "O", "Zn", "Zn", "O", "O", "Zn", "Zn", "O", "O", "O", "O", "Zn", "Zn", "Zn", "Zn", "O", "O", "O", "O", "Zn", "Zn", "Si", "Si", "Pt", "Pt", "Pt", "Pt", "Si", "Si", "Si", "Si", "Pt", "Pt", "Pt", "Pt", "Si", "Si", "Si", "Si", "Pt", "Pt", "Pt", "Pt", "Si", "Si"], "cartesian_positions_angstrom": [[-4.909, 2.652, -15.859], [-1.605, 2.408, -15.714], [-3.393, 0.914, -15.08], [-6.379, 0.905, -14.993], [-3.225, 3.518, -14.074], [-0.004, 3.515, -14.069], [-1.638, 0.006, -13.534], [-4.858, 5.121, -13.35], [-1.604, 2.716, -12.22], [-4.861, 2.685, -12.197], [-1.639, 0.744, -12.069], [-4.823, 0.732, -11.95], [-1.625, 3.227, -10.307], [-4.859, 3.216, -10.277], [-1.624, 5.201, -10.27], [-4.856, 5.179, -10.166], [-6.488, 2.584, -9.364], [-3.233, 2.583, -9.357], [-0.02, 0.61, -9.311], [-3.22, 0.61, -9.301], [-6.481, 3.227, -7.485], [-3.238, 3.227, -7.481], [-0.008, 5.207, -7.45], [-3.232, 5.206, -7.443], [-4.861, 0.622, -6.532], [-1.619, 0.625, -6.519], [-4.861, 2.602, -6.55], [-1.62, 2.603, -6.544], [-4.858, 0.0, -4.666], [-4.858, 3.245, -4.677], [-1.619, -0.002, -4.658], [-1.619, 3.245, -4.673], [0.0, 2.62, -3.74], [0.0, 0.64, -3.74], [-3.239, 2.62, -3.74], [-3.239, 0.64, -3.74], [-3.239, 0.008, -1.87], [-3.239, 3.253, -1.87], [0.0, 0.008, -1.87], [0.0, 3.253, -1.87], [-4.858, 2.62, -0.935], [-4.858, 0.64, -0.935], [-1.619, 2.62, -0.935], [-1.619, 0.64, -0.935], [-1.619, 0.008, 0.935], [-1.619, 3.253, 0.935], [-4.858, 0.008, 0.935], [-4.858, 3.253, 0.935], [-3.239, 2.62, 1.87], [-3.239, 0.64, 1.87], [0.0, 2.62, 1.87], [0.0, 0.64, 1.87], [0.0, 0.008, 3.74], [0.0, 3.253, 3.74], [-3.239, 0.008, 3.74], [-3.239, 3.253, 3.74], [-1.62, 2.612, 4.659], [-1.62, 0.634, 4.672], [-4.858, 2.614, 4.666], [-4.858, 0.633, 4.677], [-1.62, 5.22, 6.544], [-4.856, 5.22, 6.55], [-1.621, 3.242, 6.519], [-4.856, 3.239, 6.532], [-0.007, 2.599, 7.443], [-3.231, 2.6, 7.45], [-0.002, 0.619, 7.48], [-3.236, 0.619, 7.485], [-0.021, 3.23, 9.3], [-3.22, 3.23, 9.311], [-0.009, 5.203, 9.357], [-3.228, 5.204, 9.363], [-4.862, 2.575, 10.165], [-1.617, 2.594, 10.27], [-4.859, 0.611, 10.274], [-1.616, 0.62, 10.31], [-4.899, 3.355, 11.948], [-1.604, 3.36, 12.07], [-4.86, 0.082, 12.191], [-1.64, 0.107, 12.225], [-4.865, 2.524, 13.351], [-1.605, 2.614, 13.53], [-3.251, 0.908, 14.069], [-6.483, 0.907, 14.074], [-3.337, 3.522, 14.991], [-6.34, 3.526, 15.082], [-1.641, 5.034, 15.706], [-4.816, 5.258, 15.862], [-2.989, 2.535, 17.059], [-6.347, 1.812, 16.732], [-1.649, 0.796, 17.906], [-5.04, 3.532, 17.782], [-4.52, 0.905, 18.263], [-1.272, 3.41, 18.55], [-3.227, 4.398, 19.292], [0.098, 5.155, 19.468], [-4.838, 2.542, 20.13], [-1.515, 1.78, 20.307], [-3.471, 0.794, 21.054], [-0.223, 3.512, 21.332], [-6.178, 0.914, 21.814], [-3.09, 3.404, 21.692], [-4.871, 4.417, 22.864], [-1.75, 5.141, 22.537]]}}], "notes_on_the_results": {"notes": ["at electron barriers under 0.37 eV the Fermi level is inside r²SCAN's own conduction band, whose electrons may hold the barrier up", "in 1 of its 3 cells the two crystals have mixed, so the interface isn't abrupt: the barrier there is that of the mixed layer found, and not of the contact's own crystal and face, and the interface energy includes the heat of that reaction, as far as this thin cell and short search let it go", "the search could add or remove atoms at the chemical potentials given, as if from a reservoir, and the interface energy includes what that gained; had the two crystals been their only source, with pure elements left over, the same cells would give 0.37 J/m², or less if those elements reacted in turn"]}, "run_times": ["structure search with the learned potential PET-MAD, 3 runs (104 to 194 atoms): 508 to 1,434 s each on 16 vCPUs (AMD EPYC).", "r²SCAN relaxation in our DFT code, 3 runs (104 to 194 atoms): 65 to 252 s each on 16 vCPUs (AMD EPYC, Intel Xeon).", "r²SCAN single point in our DFT code (194 atoms): 476 s on 16 vCPUs (AMD EPYC).", "r²SCAN single point in our DFT code, 2 runs (104 to 178 atoms): 108 to 166 s each on 16 vCPUs (AMD EPYC, Intel Xeon)."]}